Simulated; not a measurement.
{"formula": "Ti6IrCu", "space_group": "I4/mmm", "property": "relaxed structure and formation energy", "method": {"name": "r²SCAN", "program": "dft", "known_error": "On alloys and other crystals with few anions or none in our tests, it missed measured formation enthalpies by 0.05 eV per atom and volumes by 1.5% on average. Its competing phases and elements may have used any of our builds. Put on one zero, their energies agreed within 0.13 meV per atom in nine of ten, but about one magnetic run in fifty ended in another state."}, "notes": ["A learned potential took the relaxation's first steps, and DFT finished it. No distortion of lower symmetry was looked for, except any that an order of spins or orbitals brings, so the crystal may be unstable against one.", "The values with spin–orbit coupling rest on a further run, with no atom moved. All the others leave it out.", "The hull is built from a list of measured and predicted phases of these elements, in the same method. Most of those were relaxed by a learned potential and then loosely by DFT, which in a few left the potential's cell as it was.", "In our tests the cohesive energies of 22 transition metals missed by 0.4 eV per atom on average, and a compound carries its elements' errors in proportion.", "The states at the Fermi level are averaged over about 0.1 eV.", "A label such as Ti1 counts that element's sites, in the structure's order.", "The formation energy is relative to ω-Ti (lower in r²SCAN than its usual form), fcc Ir and fcc Cu.", "Our list of phases has no other structure of this formula, so none was compared."], "values": {"formation_energy_eV_per_atom": -0.307, "energy_above_hull_meV_per_atom": 44, "cohesive_energy_eV_per_atom": 5.2, "band_gap_eV": 0.0, "states_at_fermi_level_per_eV_per_atom": 0.97, "unenhanced_sommerfeld_coefficient_mJ_per_K2_per_mol_of_atoms": 2.29, "density_g_per_cm3": 7.16, "volume_Å3_per_atom": 15.75, "magnetic_order": "none", "formation_energy_with_spin_orbit_eV_per_atom": -0.307, "band_gap_with_spin_orbit_eV": 0.0, "states_at_fermi_level_with_spin_orbit_per_eV_per_atom": 0.98, "dimensions_of_bonding": 3, "is_polar": false, "nearest_neighbours_Å": {"Ti–Cu": 2.66, "Ti–Ir": 2.66, "Ti–Ti": 2.83}, "neighbours": {"Ti1": "12 Ti (8 at 2.83 and 4 at 3.03 Å)", "Ti2": "2 Ir at 2.66 Å, 2 Cu at 2.66 Å and 9 Ti (4 at 2.83, 4 at 3.03 and 1 at 3.17 Å)", "Ir": "8 Ti at 2.66 Å and 4 Cu at 3.03 Å", "Cu": "8 Ti at 2.66 Å and 4 Ir at 3.03 Å"}, "lowest_mixture_of_other_formulas": [{"formula": "Ti3Ir", "space_group": "Pm-3n", "share_of_atoms": 0.5, "formation_energy_eV_per_atom": -0.614, "structure_is_from": "the Materials Project"}, {"formula": "Ti2Cu", "space_group": "I4/mmm", "share_of_atoms": 0.375, "formation_energy_eV_per_atom": -0.117, "structure_is_from": "the Materials Project"}, {"formula": "Ti", "share_of_atoms": 0.125}], "energy_above_that_mixture_meV_per_atom": 44}, "structure": {"cell": {"a": 4.283, "c": 13.735}, "sites": [["Ti", "4e", 0, 0, 0.2497], ["Ti", "8g", 0, 0.5, 0.1154], ["Ir", "2a", 0, 0, 0], ["Cu", "2b", 0, 0, 0.5]], "relaxed_in": "r²SCAN", "before_relaxation": {"source": "a calculated one from the Alexandria database", "space_group": "I4/mmm", "cell": {"a": 4.321, "c": 13.649}, "sites": [["Ti", "4e", 0, 0, 0.2497], ["Ti", "8g", 0, 0.5, 0.1164], ["Ir", "2a", 0, 0, 0], ["Cu", "2b", 0, 0, 0.5]]}}, "notes_on_the_results": {"notes": ["No lower state came from starting with parallel or opposed spins."]}, "run_times": {"relaxation_and_ground_state": ["The learned potential PET-MAD, first guess at the structure, which DFT may not use (8 atoms): 16 s on 4 vCPUs (AMD EPYC).", "r²SCAN single point, 17 runs (8 atoms): from 8 s (400 k-points, light settings) to 32 s (400 k-points, spin-polarised, light settings) on 4 vCPUs (AMD EPYC), summing to 5.0 min.", "r²SCAN single point, 2 runs (16 atoms, 196 k-points, spin-polarised, light settings): 10 to 12 s each on 16 vCPUs (AMD EPYC).", "r²SCAN relaxation (8 atoms, 288 k-points, 6 steps): 15 s on 4 vCPUs (AMD EPYC).", "r²SCAN single point with band energies (8 atoms, 400 k-points, bands at 172 k-points): 18 s on 4 vCPUs (AMD EPYC).", "r²SCAN single point with density of states (8 atoms, 147 k-points, 1,176-point k-mesh for the density of states): 14 s on 4 vCPUs (AMD EPYC).", "r²SCAN+SOC single point with density of states (8 atoms, 147 k-points, 1,176-point k-mesh for the density of states): 14 s on 16 vCPUs (AMD EPYC).", "Together these used 34 vCPU-minutes."]}}